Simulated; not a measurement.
{"formula": "Ca2NiIrO6", "space_group": "P2_1/c", "property": "band gap and magnetic moments under pressure", "method": {"name": "r²SCAN+U (U = 2.4 eV on Ni), from cells of slightly less and more volume with the shape and atoms relaxed, at 0 K", "program": "dft", "known_error": "In our tests of r²SCAN on nine mostly stiff crystals without moments, the gap's dE/d ln V was on average 1.0 eV from the measured one and its dE/dP 7 meV per GPa, though a soft crystal's error per GPa can be many times that, and those tests say nothing of a magnet's slopes."}, "notes": ["The slopes leave out spin–orbit coupling, which can change them.", "The remaining notes are on the crystal's structure and ground state.", "With spin–orbit coupling a gap in r²SCAN+U is usually too narrow, so it needn't be nearer the real one than the gap without.", "The magnetic orders were compared without spin–orbit coupling, which is strong on Ir, and can change which is lowest.", "r²SCAN+U can choose the wrong magnetic order, or give one to a crystal that really has none."], "caution": "Some of these results are doubtful; see the notes after them.", "structure": {"cell": {"a": 5.354, "b": 5.551, "c": 9.31, "beta": 124.87}, "sites": [["Ca", "4e", 0.2335, 0.0596, 0.7484], ["Ni", "2a", 0, 0, 0], ["Ir", "2d", 0.5, 0, 0.5], ["O", "4e", 0.1612, 0.194, 0.454], ["O", "4e", 0.2604, 0.7113, 0.4497], ["O", "4e", 0.3506, 0.0276, 0.2568]], "relaxed_in": "r²SCAN+U (U = 2.4 eV on Ni)", "starting_structure": "a calculated one from the Materials Project"}, "values": {"gap_slope_with_pressure_meV_per_GPa": -3.3, "gap_slope_with_log_volume_eV": 0.52, "least_direct_gap_slope_with_log_volume_eV": 0.52, "log_moment_slope_with_log_volume": 0.27, "hydrostatic_bulk_modulus_GPa": 156}, "ground_state": {"method": "r²SCAN+U", "program": "dft", "energy_above_hull_meV_per_atom": 0, "band_gap_eV": 0.75, "band_gap_with_spin_orbit_eV": 0.59, "magnetic_order": "antiferromagnetic"}, "notes_on_the_results": {"notes": ["With 2% less and more volume (steps of 0.02 in ln V), and the shape and atoms relaxed, in the same magnetic order, the pressure changes by +3.26 and −2.98 GPa, which is a bulk modulus of 156 GPa. Each 1% of volume changes a by 0.36%, b by 0.31% and c by 0.36%, and the angles too.", "The r²SCAN+U gap changes by −11 meV when squeezed and by +10 meV when stretched, so dE/d ln V is 0.52 eV and dE/dP is −3.3 meV per GPa.", "The gap stays direct, so the least direct gap has nearly the same slope.", "The integral of the spin density's size, which is 0.46 μB per atom, changes by −0.56% when squeezed and by +0.51% when stretched, so d ln m/d ln V is 0.27.", "A slope of under 1 eV in the volume is within the method's error, so even its sign is unsure.", "The remaining notes are on the crystal's structure and ground state.", "In its magnetic order, a distortion shifts atoms by up to 0.03 Å, which is averaged out in the structure that is given.", "The ground state's band edges weren't searched for again with spin–orbit coupling, so its gap with that may be too wide.", "The crystal has moments on Ir, which has no U, and in our tests on such compounds the gap in r²SCAN+U was typically a third of HSE06's."]}, "run_times": {"this_property": ["r²SCAN+U relaxation in a fixed cell, 9 runs (40 atoms, 84 k-points, spin-polarised): from 2.2 min (2 steps) to 4.8 min (5 steps) on 16 vCPUs (AMD EPYC), summing to 33 min.", "r²SCAN+U single point with band energies, 3 runs (40 atoms, 84 k-points, bands at 49 k-points, spin-polarised): 2.5 to 2.9 min each on 16 vCPUs (AMD EPYC), summing to 7.9 min.", "Together these used 11 vCPU-hours."]}}